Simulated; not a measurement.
{"formula": "Na2BaCuV2O8", "space_group": "C2/c", "property": "effective masses", "method": {"name": "r²SCAN without spin–orbit coupling or phonons, as the bare bands' conductivity masses, averaged over each edge's carriers at 300 K", "program": "The DFT code and BoltzTraP2 26.3.1", "known_error": "We have no test on magnets or on bands as narrow as its electrons' and holes', whose masses depend strongly on the functional, and whose real carriers often hop as small polarons."}, "notes": ["A carrier's mass is the harmonic mean over directions.", "The distance to the next band is the least at one k-point, among the states within 0.1 eV of the edge.", "The moments are held in their order, which a real crystal may have lost at 300 K. Another order, even of nearly the same energy, can halve or double a heavy mass.", "Values are capped at 50 mₑ. A heavier mass is only rough, and the interpolation's noise can make it far too light.", "The remaining notes are on the crystal's structure and ground state.", "r²SCAN can choose the wrong magnetic order, or give one to a crystal that really has none."], "caution": "Some of these results are doubtful; see the notes after them.", "values": {"electron_mass_mₑ": "over 50", "electron_masses_by_direction_mₑ": {"along a": 27, "along b": "over 50", "normal to the ab plane": "over 50"}, "electron_density_of_states_mass_mₑ": 21, "effective_density_of_conduction_states_at_300_K_per_cm3": 2.4e+21, "distance_to_the_next_conduction_band_of_its_spin_eV": 0.0, "hole_mass_mₑ": 32, "hole_masses_by_direction_mₑ": {"along b": 30, "at 11° from [10−1]": 32, "at 22° from the normal to the bc plane": 36}, "hole_density_of_states_mass_mₑ": 18, "effective_density_of_valence_states_at_300_K_per_cm3": 1.9e+21, "distance_to_the_next_valence_band_of_its_spin_eV": 0.0}, "structure": {"cell": {"a": 9.352, "b": 5.712, "c": 13.994, "beta": 92.92}, "sites": [["Na", "8f", 0.1608, 0.4267, 0.0882], ["Ba", "4e", 0, 0.8837, 0.25], ["Cu", "4a", 0, 0, 0], ["V", "8f", 0.1776, 0.4194, 0.3716], ["O", "8f", 0.0555, 0.1953, 0.3944], ["O", "8f", 0.1277, 0.3279, 0.9229], ["O", "8f", 0.1514, 0.1453, 0.5839], ["O", "8f", 0.1821, 0.4685, 0.253]], "relaxed_in": "r²SCAN", "starting_structure": "a measured one from the Crystallography Open Database"}, "ground_state": {"method": "r²SCAN", "program": "dft", "energy_above_hull_meV_per_atom": 1, "magnetic_order": "antiferromagnetic"}, "notes_on_the_results": {"notes": ["Electrons: 27.4 mₑ along a, 54 along b and 1100 normal to the ab plane, with a harmonic mean of 54. Their density-of-states mass, with all bands and valleys, is 20.8 mₑ. At the edge's own wavevector, the next band of its spin lies 0.01 eV higher. Among the states within 0.1 eV of the edge, that vertical distance falls to zero.", "The gap of these bands, 1.76 eV, is well under HSE06's, 3.92, but HSE06 can overstate the gaps of such compounds, so either may be the nearer.", "The magnetic cell is twice as large as the crystal's primitive cell. That folds the bands, so the next band can be the same one, brought from another wavevector.", "The interpolation failed our checks on a uniform k-mesh of 72 points, so these masses are from one of 200, with any finer points near the band edges.", "The remaining notes are on the crystal's structure and ground state.", "Without a U, the gap in r²SCAN of a compound with moments on an open d shell can be several times too narrow."]}, "run_times": {"this_property": ["r²SCAN single point with band energies, 14 runs (56 atoms, 64 k-points, spin-polarised): from 84 s (bands at 12 k-points) to 7.1 min (bands at 158 k-points) on 16 vCPUs (AMD EPYC), summing to 52 min.", "BoltzTraP2, band interpolation and Boltzmann transport, 2 runs (56 atoms, 16 bands): 3 s (74 irreducible k-points) and 10 s (351 irreducible k-points) on 4 vCPUs (Intel Xeon).", "Together these used 14 vCPU-hours."]}}